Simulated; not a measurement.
{"formula": "AgSiF5", "space_group": "C2/c", "property": "dielectric response", "method": {"name": "r²SCAN perturbation theory, at 0 K", "program": "dft", "known_error": "In our tests against measurements, in r²SCAN, electronic permittivities under 5, in transition metals' compounds, were typically 10% off (4 crystals), and static ones under 20 were 4% off (85, mostly measured at room temperature)."}, "notes": ["The indices and the reflectance, at normal incidence, hold well below the gap and above the vibrations, and the polarisability is by Clausius and Mossotti's relation. A single permittivity is a mean over directions, and the single index and the reflectance follow from the mean electronic permittivity. The principal indices are listed lowest first, and the birefringence is their spread.", "Tensors have x along a and y in the plane of a and b, and a Born tensor is that of the atom at its site's listed position, with a row for each direction of the field. An element's sites are numbered in the structure's order.", "The listed frequencies are harmonic, at Γ and transverse, with each degenerate set given once. Stability away from Γ wasn't calculated.", "The remaining notes are on the crystal's structure and ground state.", "r²SCAN puts Cu's and Ag's filled d levels too high, so such a compound's gap is typically 1 to 2 eV too narrow, and can close."], "values": {"static_permittivity": 5.73, "electronic_permittivity": 2.06, "ionic_permittivity": 3.67, "refractive_index": 1.44, "principal_refractive_indices": [1.42, 1.437, 1.451], "birefringence": 0.031, "reflectance_below_the_gap": 0.032, "electronic_polarisability_Å3_per_formula_unit": 6.06, "static_permittivity_tensor": [[6.31, 0, 1.82], [0, 4.52, 0], [1.82, 0, 6.35]], "electronic_permittivity_tensor": [[2.08, 0, -0.02], [0, 2.02, 0], [-0.02, 0, 2.09]], "born_charges_e": [{"site": "Ag", "mean": 1.37, "tensor": [[1.37, 0, -0.12], [0, 1.33, 0], [-0.11, 0, 1.42]]}, {"site": "Si", "mean": 3.64, "tensor": [[3.85, 0.26, 0.24], [0.38, 3.25, 0.05], [0.17, 0.04, 3.81]]}, {"site": "F1", "mean": -1.07, "tensor": [[-1.27, 0, -0.68], [0, -0.62, 0], [-0.67, 0, -1.32]]}, {"site": "F2", "mean": -0.98, "tensor": [[-0.97, -0.32, 0.08], [-0.29, -1.22, -0.07], [0.08, -0.12, -0.76]]}, {"site": "F3", "mean": -0.99, "tensor": [[-1.01, -0.08, 0.2], [-0.1, -0.76, -0.21], [0.22, -0.22, -1.19]]}], "infrared_active_frequencies_cm-1": [86, 94, 127, 165, 173, 224, 236, 254, 284, 295, 339, 427, 452, 474, 487, 571, 642, 783, 789, 795, 802], "permittivity_that_each_adds": [0.31, 0.62, 0.53, 0.11, 0.0, 0.01, 0.01, 0.02, 1.53, 0.02, 0.01, 0.0, 0.0, 0.06, 0.03, 0.05, 0.01, 0.03, 0.05, 0.14, 0.11], "other_optical_frequencies_cm-1": [48, 68, 81, 98, 99, 110, 169, 240, 265, 397, 423, 432, 434, 474, 518, 525, 669, 698], "highest_polar_longitudinal_frequency_cm-1": 891}, "structure": {"cell": {"a": 8.318, "b": 9.614, "c": 6.024, "beta": 126.26}, "sites": [["Ag", "4e", 0, 0.1259, 0.25], ["Si", "4c", 0.25, 0.25, 0], ["F", "4e", 0, 0.6926, 0.25], ["F", "8f", 0.1702, 0.095, 0.0164], ["F", "8f", 0.236, 0.3051, 0.2495]], "relaxed_in": "r²SCAN", "starting_structure": "a calculated one from the Alexandria database"}, "ground_state": {"method": "r²SCAN", "program": "dft", "energy_above_hull_meV_per_atom": 20, "magnetic_order": "none"}, "notes_on_the_results": {"notes": ["Of the 3.67 that the ions add to the mean permittivity, 1.53 comes from the vibration at 284 cm⁻¹ (kinetic energy 73% Si and 27% F), 0.62 from that at 94 cm⁻¹ (52% Ag and 38% F) and 0.53 from that at 127 cm⁻¹ (52% Ag and 40% F). The lowest vibration that adds 0.1 or more is at 86 cm⁻¹ (49% Ag, 37% F and 15% Si), and adds 0.31. The polar vibrations' mean frequency, weighted by what each adds and taken over inverse squares, is 147 cm⁻¹.", "The lowest optical vibration's kinetic energy is 64% F and 36% Ag, and the highest one's 60% Si and 40% F.", "The structure's symmetry forbids piezoelectricity."]}, "run_times": {"this_property": ["r²SCAN DFPT Γ-point phonons, permittivity and Born charges with their ground state (14 atoms, 48 k-points, further k-points of its own for the field's response): 60 s on 16 vCPUs (Intel Xeon)."]}}